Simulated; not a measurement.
{"formula": "TeO2", "space_group": "P-1", "property": "refractive index and optical absorption", "method": {"name": "r²SCAN+rVV10 by independent particles, moved to HSE06's gap, without excitons, local fields, phonons or spin–orbit coupling", "program": "dft", "known_error": "In our tests on 54 crystals with direct gaps over 1.2 eV, it missed the refractive index measured below the gap by 3% on average, while Abbe numbers were about a quarter too high, and absorption near the edge was often only half the measured."}, "notes": ["Local fields would lower the index and the absorption most for light polarised perpendicular to its layers. In our tests on four layered semiconductors, that index less the one within the layers was 0.2 to 0.6 too high, so a large birefringence may be half the real one, and a small one many times too small or of the wrong sign. If p, d or f levels of Te form a band edge, spin–orbit coupling mixes them, which can brighten a weak or forbidden transition, though not one that parity forbids, and can shrink the spread between polarisations.", "The onsets share the error of HSE06's gap. In our tests on 150 semiconductors to which it gave 1 to 4 eV, HSE06 missed the measured gap by 0.3 eV on average, and was up to about 1 eV too narrow in ionic ones.", "Coordinates of k are in the reciprocal axes of the conventional cell.", "The remaining notes are on the crystal's structure and ground state.", "The gap in r²SCAN+rVV10 is typically 20 to 30% too narrow, by our tests."], "structure": {"cell": {"a": 5.586, "b": 6.968, "c": 7.85, "alpha": 107.04, "beta": 93.3, "gamma": 109.71}, "sites": [["Te", "2i", 0.034, 0.0363, 0.2492], ["Te", "2i", 0.2563, 0.6741, 0.9727], ["Te", "2i", 0.3824, 0.6327, 0.4132], ["O", "2i", 0.0251, 0.3487, 0.8869], ["O", "2i", 0.0905, 0.332, 0.2644], ["O", "2i", 0.2585, 0.0039, 0.0766], ["O", "2i", 0.2809, 0.0891, 0.4495], ["O", "2i", 0.382, 0.5144, 0.629], ["O", "2i", 0.4724, 0.6759, 0.1706]], "relaxed_in": "r²SCAN+rVV10", "starting_structure": "a calculated one from the Materials Project"}, "values": {"refractive_index_at_long_wavelengths": 2.21, "electronic_permittivity": 4.87, "refractive_index_at_589_nm": 2.29, "refractive_index_at_589_nm_by_polarisation": {"at 24° from a": 2.11, "at 27° from b": 2.36, "at 56° from c": 2.4}, "birefringence_at_long_wavelengths": 0.247, "birefringence_at_589_nm": 0.292, "abbe_number": 19, "onset_of_direct_absorption_at_1_per_μm_eV": 3.89, "onset_above_band_gap_eV": 0.13, "onset_of_direct_absorption_at_10_per_μm_eV": 4.03, "direct_absorption_at_589_nm_per_μm": 0, "efficiency_of_an_ideal_solar_cell_0.5_μm_thick_by_direct_absorption_percent": 0.1}, "measured": ["Measured on TeO2 (alpha, tetragonal paratellurite, P41212): electronic permittivity 5.38 (single crystal, along c, 300 K, FT-IR reflectance).", "Measured on TeO2 (amorphous): refractive index 2.184 (at 633 nm).", "Measured on TeO2 (phase not stated): refractive index 2.26 (at 633 nm, circularly polarised light).", "Measured on TeO2 (tellurite, Pbca): size of the birefringence 0.35 (single crystal, at 671 nm)."], "ground_state": {"method": "r²SCAN+rVV10", "program": "dft", "energy_above_hull_meV_per_atom": 31, "magnetic_order": "none"}, "notes_on_the_results": {"notes": ["Every transition is moved up by 0.74 eV, which makes the least direct gap 3.89 eV, as in HSE06. The band gap in HSE06 is 3.76 eV, and without phonons nothing is absorbed between the two.", "The transition across r²SCAN+rVV10's least direct gap, at a point near k = (0.15, 0.35, −0.11), is weak: its Kane energy 2|p|²/m is 0.95 eV, as a mean over polarisations. The first transition at that point whose mean Kane energy is 1 eV or more lies 1.81 eV higher.", "Some polarisation reaches 1 per μm at 3.89 eV, and at 4.10 eV all of them do, a spread of 0.21 eV. The first polarisation lies at 44° from c and the last at 11° from a, 88° apart.", "Up to 11 eV, the mean ε₂, smoothed, has a peak of 6.6 at 7.0 eV.", "The remaining notes are on the crystal's structure and ground state.", "The crystal lies 31 meV per atom above another structure of this formula, a measured one (COD 1530871) in space group P4_32_12, whose strongest bonds, judged by their lengths, form a three-dimensional network."]}, "run_times": {"this_property": ["HSE06 single point with band energies (18 atoms, 24 k-points, bands at 9 k-points): 31 s on 16 vCPUs (AMD EPYC).", "r²SCAN+rVV10 single point with independent-particle optics, 2 runs (18 atoms, 72 k-points): 15 s (1 k-point for the optics, 30 empty bands) and 2.6 min (57 empty bands) on 16 vCPUs (AMD EPYC).", "Together these used 54 vCPU-minutes."]}}